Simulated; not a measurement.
{"formula": "CeHo3S6", "space_group": "P2_1/m", "property": "electric field gradients and quadrupole couplings", "method": {"name": "r²SCAN", "program": "our DFT code", "known_error": "In our tests on 74 crystals, none a known magnet or with a U, 83 quadrupole couplings lay typically 10% from the measured ones, but small ones can be far off, and in four salts with nearly degenerate d orbitals Fe's Mössbauer splittings were mostly 1.6 to 3 times too large."}, "notes": ["The gradients are for atoms at rest. Vzz is the tensor's principal value of largest size. A coupling is the size of eQVzz/h, for the isotope's tabulated quadrupole moment Q (Stone, IAEA, INDC(NDS)-0833, 2021). A site's number counts its element's sites in the structure's order.", "Spin–orbit coupling is left out, which can move the gradients at and beside Ce. In our tests it moved some heavy elements' by next to nothing, and Bi's in Bi₂Se₃ by over half.", "The gradients are those of the magnetic state, whose order, uneven filling of the orbitals or slight distortion can give a site a gradient or an asymmetry that the structure's symmetry forbids. Where it makes a site's atoms differ, the largest is given. An NQR line leaves out the hyperfine field of that order, which would split it.", "Any hyperfine field from the 4f moments of Ho is left out.", "The remaining notes are on the crystal's structure and ground state.", "Ho is calculated as trivalent, with its 4f electrons held in the core, so their moment and levels are left out. Its PAW file is pslibrary's, regenerated with an added f projector that was set by agreement with VASP.", "r²SCAN leaves the 4f electron of trivalent Ce at the Fermi level, which can make an insulator a metal. A partly filled 4f shell has several states in r²SCAN, and a calculation can end in one that is up to 0.1 eV per atom above the lowest.", "Beside the open 4f shell of trivalent Ce, Eu or Yb, the gap in r²SCAN usually opens at the 4f levels, and was 4 to 8 times too narrow in our tests on five oxides.", "r²SCAN can choose the wrong magnetic order, or give one to a crystal that really has none."], "caution": "Some of these results are doubtful; see the notes after them.", "structure": {"cell": {"a": 11.041, "b": 3.98, "c": 11.305, "beta": 108.8}, "sites": [["Ce", "2e", 0.0494, 0.25, 0.1944], ["Ho", "2e", 0.1611, 0.25, 0.587], ["Ho", "2e", 0.4422, 0.25, 0.3331], ["Ho", "2e", 0.6792, 0.25, 0.0015], ["S", "2e", 0.1192, 0.25, 0.9631], ["S", "2e", 0.394, 0.25, 0.558], ["S", "2e", 0.478, 0.25, 0.1115], ["S", "2e", 0.7329, 0.25, 0.7714], ["S", "2e", 0.8033, 0.25, 0.2511], ["S", "2e", 0.9178, 0.25, 0.5928]], "relaxed_in": "r²SCAN", "starting_structure": "a calculated one from the Materials Project"}, "values": {"sites": {"Ce": {"Vzz_1e21_V_per_m2": null}, "Ho1": {"Vzz_1e21_V_per_m2": null}, "Ho2": {"Vzz_1e21_V_per_m2": null}, "Ho3": {"Vzz_1e21_V_per_m2": null}, "S1": {"Vzz_1e21_V_per_m2": -2.8, "asymmetry": 0.06, "Vzz_axis": "towards a neighbouring Ce", "isotope": "33S", "quadrupole_coupling_size_MHz": 4.7, "highest_NQR_line_MHz": 2.35}, "S2": {"Vzz_1e21_V_per_m2": 0.65, "asymmetry": 0.93, "Vzz_axis": "at 60° to its shortest bond (to Ho)", "isotope": "33S", "quadrupole_coupling_size_MHz": 1.1, "highest_NQR_line_MHz": 0.623}, "S3": {"Vzz_1e21_V_per_m2": 1.06, "asymmetry": 0.07, "Vzz_axis": "at 82° to its shortest bond (to Ho)", "isotope": "33S", "quadrupole_coupling_size_MHz": 1.78, "highest_NQR_line_MHz": 0.891}, "S4": {"Vzz_1e21_V_per_m2": -2.02, "asymmetry": 0.37, "Vzz_axis": "along c (towards a neighbouring Ho)", "isotope": "33S", "quadrupole_coupling_size_MHz": 3.4, "highest_NQR_line_MHz": 1.74}, "S5": {"Vzz_1e21_V_per_m2": -1.48, "asymmetry": 0.79, "Vzz_axis": "along b", "isotope": "33S", "quadrupole_coupling_size_MHz": 2.49, "highest_NQR_line_MHz": 1.37}, "S6": {"Vzz_1e21_V_per_m2": -3.27, "asymmetry": 0.09, "Vzz_axis": "towards a neighbouring Ho", "isotope": "33S", "quadrupole_coupling_size_MHz": 5.49, "highest_NQR_line_MHz": 2.75}}}, "ground_state": {"method": "r²SCAN", "program": "our DFT code", "energy_above_hull_meV_per_atom": 0, "magnetic_order_without_the_4f_moments_of_Ho": "ferromagnetic", "kind_of_order_is_decided_in_this_method": false}, "notes_on_the_results": {"notes": ["In 10²¹ V/m², Vzz comes out as −3.41 (asymmetry 0.70) at Ce. That isn't given as a value, since the f shell may be partly filled, and this calculation can't be relied on for which of its orbitals are filled.", "In 10²¹ V/m², Vzz comes out as +5.57 (asymmetry 0.37) at Ho1, +6.35 (asymmetry 0.76) at Ho2 and −7.74 (asymmetry 0.10) at Ho3. That isn't given as a value, since the 4f electrons are frozen as a round shell, which leaves out their own gradient.", "By Löwdin's projections, S1's p orbital along the axis of Vzz holds 1.62 electrons, and the two across it 1.57 each on average; S4's p orbital along the axis of Vzz holds 1.63 electrons, and the two across it 1.58 each on average; S6's p orbital along the axis of Vzz holds 1.64 electrons, and the two across it 1.57 each on average. These counts move charge from anions to cations, so they compare only between sites with like neighbours, and to about 0.03 electron. In our tests an imbalance of under 0.2 electron followed the gradient poorly.", "Where the asymmetry is near 1, Vzz's sign and axis say little.", "The remaining notes are on the crystal's structure and ground state.", "The magnetic order is undecided, since the lowest states are too close to rank with confidence.", "The gap depends on the order: in r²SCAN and on the same k-points, another state, with opposed spins and no net moment, has a gap that is 0.06 eV wider."]}, "run_times": {"this_property": ["Our DFT code, r²SCAN single point with electric field gradients, with its SCF unconverged, 2 runs (40 atoms, 48 k-points, spin-polarised): 11 to 21 min each on 16 vCPUs (AMD EPYC).", "Our DFT code, r²SCAN single point with electric field gradients (40 atoms, 48 k-points, spin-polarised): 12 min on 32 vCPUs (AMD EPYC).", "Our DFT code, r²SCAN single point, with its SCF unconverged (40 atoms, 48 k-points, spin-polarised): 12 min on 16 vCPUs (AMD EPYC).", "Our DFT code, r²SCAN single point (40 atoms, 48 k-points, spin-polarised): 11 min on 32 vCPUs (AMD EPYC).", "Together these used 24 vCPU-hours."]}}